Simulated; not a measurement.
{"formula": "V4Rh5Pt4", "space_group": "I4/m", "property": "relaxed structure and formation energy", "method": {"name": "r²SCAN", "program": "dft", "known_error": "On magnetic metals in our tests, it missed measured formation enthalpies by 0.08 eV per atom and volumes by 2% on average. Its competing phases and elements may have used any of our builds. Put on one zero, their energies agreed within 0.13 meV per atom in nine of ten, but about one magnetic run in fifty ended in another state."}, "notes": ["A learned potential took the relaxation's first steps, and DFT finished it. No distortion of lower symmetry was looked for, except any that an order of spins or orbitals brings, so the crystal may be unstable against one.", "The values with spin–orbit coupling rest on a further run, with no atom moved and the spins started along c. All the others leave it out.", "The hull is built from a list of measured and predicted phases of these elements, in the same method. Most of those were relaxed by a learned potential and then loosely by DFT, which in a few left the potential's cell as it was.", "In our tests the cohesive energies of 22 transition metals missed by 0.4 eV per atom on average, and a compound carries its elements' errors in proportion.", "The states at the Fermi level are averaged over about 0.1 eV.", "A label such as Rh1 counts that element's sites, in the structure's order.", "The formation energy is relative to bcc V, fcc Rh and fcc Pt.", "Our list of phases has no other structure of this formula, so none was compared.", "r²SCAN can give a metal moments that are too large, or that the real one lacks, and can choose the wrong order."], "values": {"formation_energy_eV_per_atom": -0.484, "energy_above_hull_meV_per_atom": 41, "cohesive_energy_eV_per_atom": 5.76, "band_gap_eV": 0.0, "states_at_fermi_level_per_eV_per_atom": 0.81, "unenhanced_sommerfeld_coefficient_mJ_per_K2_per_mol_of_atoms": 1.91, "density_g_per_cm3": 13.68, "volume_Å3_per_atom": 14.0, "magnetic_order": "ferromagnetic", "kind_of_order_is_decided_in_this_method": true, "net_moment_μB_per_formula_unit": 2.52, "formation_energy_with_spin_orbit_eV_per_atom": -0.479, "band_gap_with_spin_orbit_eV": 0.0, "states_at_fermi_level_with_spin_orbit_per_eV_per_atom": 0.81, "dimensions_of_bonding": 3, "is_polar": false, "nearest_neighbours_Å": {"V–Pt": 2.62, "V–Rh": 2.62}, "neighbours": {"V": "6 Rh (1 at 2.62, 2 at 2.63 and 3 at 2.71 Å), 4 Pt (2 at 2.62, 1 at 2.66 and 1 at 2.67 Å) and 2 V at 2.88 Å [cuboctahedron]", "Rh1": "4 V at 2.62 Å and 8 Rh at 2.71 Å [cuboctahedron]", "Rh2": "5 V (2 at 2.63 and 3 at 2.71 Å), 3 Pt (2 at 2.68 and 1 at 2.74 Å) and 4 Rh (2 at 2.70 and 2 at 2.71 Å) [cuboctahedron]", "Pt": "4 V (2 at 2.62, 1 at 2.66 and 1 at 2.67 Å), 3 Rh (2 at 2.68 and 1 at 2.74 Å) and 5 Pt (4 at 2.84 and 1 at 2.95 Å) [cuboctahedron]"}, "lowest_mixture_of_other_formulas": [{"formula": "V2Rh5Pt", "space_group": "Amm2", "share_of_atoms": 0.615, "formation_energy_eV_per_atom": -0.453, "structure_is_from": "OQMD"}, {"formula": "VPt2", "space_group": "Immm", "share_of_atoms": 0.231, "formation_energy_eV_per_atom": -0.615, "structure_is_from": "the Materials Project"}, {"formula": "VPt", "space_group": "Pmma", "share_of_atoms": 0.154, "formation_energy_eV_per_atom": -0.678, "structure_is_from": "the Materials Project"}], "energy_above_that_mixture_meV_per_atom": 41}, "structure": {"cell": {"a": 9.737, "c": 3.838}, "sites": [["V", "8h", 0.1419, 0.2283, 0], ["Rh", "2a", 0, 0, 0], ["Rh", "8h", 0.3107, 0.4496, 0], ["Pt", "8h", 0.0889, 0.6228, 0]], "relaxed_in": "r²SCAN", "before_relaxation": {"source": "a calculated one from the Alexandria database", "space_group": "I4/m", "cell": {"a": 9.805, "c": 3.874}, "sites": [["V", "8h", 0.1389, 0.2294, 0], ["Rh", "2a", 0, 0, 0], ["Rh", "8h", 0.3101, 0.4496, 0], ["Pt", "8h", 0.0899, 0.6231, 0]]}}, "run_times": {"relaxation_and_ground_state": ["The learned potential PET-OMat, first guess at the structure, which DFT may not use (13 atoms): 9 s on 4 vCPUs (AMD EPYC).", "r²SCAN single point, 2 runs (13 atoms): 21 s (320 k-points, light settings) and 26 s (48 k-points, spin-polarised) on 4 vCPUs (Intel Xeon).", "r²SCAN single point, 12 runs (spin-polarised): from 11 s (13 atoms, 320 k-points, light settings) to 3.9 min (52 atoms, 80 k-points, light settings) on 16 vCPUs, summing to 20 min.", "r²SCAN relaxation, 2 runs (spin-polarised, 6 steps): 42 s (13 atoms, 320 k-points) and 5.8 min (52 atoms, 72 k-points) on 16 vCPUs (Intel Xeon).", "r²SCAN single point, 3 runs (spin-polarised, light settings): from 2.6 min (26 atoms, 160 k-points) to 6.8 min (13 atoms, 320 k-points) on 16 vCPUs, summing to 12 min.", "r²SCAN single point with band energies (13 atoms, 768 k-points, bands at 195 k-points, spin-polarised): 68 s on 16 vCPUs (Intel Xeon).", "r²SCAN single point with density of states (13 atoms, 162 k-points, 1,296-point k-mesh for the density of states, spin-polarised): 43 s on 16 vCPUs (Intel Xeon).", "r²SCAN+SOC single point with density of states (13 atoms, 162 k-points, 1,296-point k-mesh for the density of states): 1.9 min on 16 vCPUs (Intel Xeon).", "Together these used 11 vCPU-hours."]}}